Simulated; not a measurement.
{"formula": "La2Pd6Si", "space_group": "Immm", "property": "electric field gradients and quadrupole couplings", "method": {"name": "r²SCAN", "program": "our DFT code", "known_error": "In our tests on 74 crystals, 83 quadrupole couplings of various elements lay typically 10% from the measured ones, and within 25% four times in five, though small ones can be far off."}, "notes": ["The gradients are for atoms at rest. Vzz is the tensor's principal value of largest size. A coupling is the size of eQVzz/h, for the isotope's tabulated quadrupole moment Q (Stone, IAEA, INDC(NDS)-0833, 2021). A site's number counts its element's sites in the structure's order."], "caution": "Some of these results are doubtful; see the notes after them.", "structure": {"cell": {"a": 5.931, "b": 6.48, "c": 8.818}, "sites": [["La", "4i", 0, 0, 0.2389], ["Pd", "4j", 0.5, 0, 0.2718], ["Pd", "8n", 0.2398, 0.2825, 0], ["Si", "2b", 0, 0.5, 0.5]], "relaxed_in": "r²SCAN", "starting_structure": "a calculated one from the Alexandria database"}, "values": {"sites": {"La": {"Vzz_1e21_V_per_m2": 0.74, "asymmetry": 0.64, "Vzz_axis": "along a (towards a neighbouring Pd)", "isotope": "139La", "quadrupole_coupling_size_MHz": 3.69, "highest_NQR_line_MHz": 0.756}, "Pd1": {"Vzz_1e21_V_per_m2": -10.6, "asymmetry": 0.92, "isotope": "105Pd", "quadrupole_coupling_size_MHz": 169, "highest_NQR_line_MHz": 45.3}, "Pd2": {"Vzz_1e21_V_per_m2": -9.47, "asymmetry": 0.03, "isotope": "105Pd", "quadrupole_coupling_size_MHz": 151, "highest_NQR_line_MHz": 45.3}, "Si": {"Vzz_1e21_V_per_m2": 0.95, "asymmetry": 0.15}}}, "ground_state": {"method": "r²SCAN", "program": "our DFT code", "energy_above_hull_meV_per_atom": 15, "magnetic_order": "none"}, "notes_on_the_results": {"notes": ["The gradient at Pd1 and Pd2 is what is left of large parts that cancel. In our repeats of gradients over 0.3 × 10²¹ V/m² that passed our other checks, our DFT code's and VASP's sizes differed by over a quarter at 3 of 36 sites of Pd and 12 of 55 of Pt.", "At Pd1, Pd2 and Si, a coarser mesh of k-points may change the gradient by up to a quarter, or by 0.04 × 10²¹ V/m² where it is small.", "Where the asymmetry is near 1, Vzz's sign and axis say little.", "The remaining notes are on the crystal's structure and ground state.", "The crystal lies 15 meV per atom above another structure of this formula, one built by analogy with a form of La₂Pd₆Be, in space group R-3m."]}, "run_times": {"this_property": ["Our DFT code, r²SCAN single point with electric field gradients, 2 runs (9 atoms): 12 s (1,152 k-points) and 32 s (14×14×14 k-mesh) on 16 vCPUs (AMD EPYC)."]}}